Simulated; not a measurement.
{"formula": "TiVNi", "space_group": "P4/nmm", "property": "magnetocrystalline anisotropy and orbital moments", "method": {"name": "r²SCAN with spin–orbit coupling, in the projected form, by second variation, summed by tetrahedra", "program": "dft", "known_error": "On 20 ferromagnetic metals in our tests, given their measured structures and orders, it had the measured easy direction for 16 and the anisotropy constant within a factor of two for 10, but another order can reverse its sign. r²SCAN has no unique form for spins that can tilt. On 60 random magnets with small cells, in the DFT code but with smearing, older PAW data and coarser k-meshes, the spin–orbit part in its multicollinear form, which we trust less, differed from the projected form's by a median of 21%, and had the other sign for 6. In the projected form, second variation came within 10% of self-consistent runs for 56 of the 58 of those that had both."}, "notes": ["In the calculated order, spins are opposed in half of the V–V pairs at 2.49 Å and in all at 3.09 Å. The real crystal's pattern can be another.", "The anisotropy is for 0 K, and includes the dipolar energy. We haven't tested the orbital moments against measurements."], "caution": "The crystal's structure or ground state is in some doubt; see the notes after the results.", "structure": {"origin_choice": 2, "cell": {"a": 3.092, "c": 8.417}, "sites": [["Ti", "2c", 0.25, 0.25, 0.227], ["V", "2c", 0.25, 0.25, 0.5708], ["Ni", "2c", 0.25, 0.25, 0.9162]], "relaxed_in": "r²SCAN", "starting_structure": "a calculated one from the Alexandria database"}, "values": {"anisotropy_constant_MJ_per_m3": 0.022, "anisotropy_energy_meV_per_magnetic_atom": 0.0055, "easy_axis": "c", "hard_axis": "[1 −1 0]", "direction_is_clear_of_the_k_point_error": true, "orbital_moments_μB": {"spins along c": {"V": -0.007}, "spins along [110]": {"V": -0.008}}}, "ground_state": {"method": "r²SCAN", "program": "dft", "energy_above_hull_meV_per_atom": null, "magnetic_order": "antiferromagnetic"}, "notes_on_the_results": {"notes": ["Spin–orbit coupling is added to the collinear state by second variation. In r²SCAN the spin moments within atomic spheres are Ti ±0.07, V ±0.61 μB.", "The easiest direction is c. Spins along [110] cost 0.0055 meV per magnetic atom more, and along [1 −1 0], the hardest, 0.0089. The barrier between the first two is K = 0.0217 MJ/m³, to within about 0.0014 from the k-points and how they are summed. The order has less symmetry than the crystal, and these directions are for one of its domains.", "In meV per magnetic atom, the energy along [110] less that along c is made of +0.0063 from spin–orbit coupling in second variation with smearing, +0.0007 from removing the smearing and −0.0015 from the dipolar fields between the atoms (without a sample's shape). Half the change in each element's spin–orbit energy is Ti +0.0034, V −0.0015, Ni +0.0044. That splits what two elements cause together equally between them, and would add up to the first part if second order were exact.", "Orbital moments are means over a site's atoms, projected on orthogonalised (Löwdin) atomic orbitals, in second variation, and positive where parallel to the atom's spin.", "The dipolar part is summed over the spin density of the run without spin–orbit coupling. It leaves out each atom's field on itself, taking an atom to be all the points that lie nearest to it. With touching spheres as the atoms, it would be −0.0014 meV per magnetic atom, in place of −0.0015.", "In its projected form, r²SCAN sees the spin density only along the direction that is being tested, so a tilt of the spins away from that direction has no exchange field.", "The finest k-mesh has 1,728 points. The directions' energies are summed on it by tetrahedra, which have no smearing but converge more slowly with the k-mesh. The density, the spin and orbital moments and the elements' shares have a Gaussian smearing of 0.1 eV. The PAW data and the cutoff, of 528 eV, are the defaults of the DFT code.", "The remaining notes are on the crystal's structure and ground state.", "Only some starts reach its moments, and DFT often gives such a metal moments that the real one lacks, so this one's may not be real.", "The energy above the hull isn't given."]}, "run_times": {"this_property": ["r²SCAN single point (12 atoms, 216 k-points, spin-polarised): 39 s on 4 vCPUs (Intel Xeon).", "NumPy and SciPy, dipolar sum over the spin density: 6 s on 4 vCPUs (Intel Xeon).", "r²SCAN single point with force-theorem magnetic anisotropy, continued from the converged state (12 atoms, 216 k-points, 1,728-point k-mesh for the non-self-consistent bands, spin-polarised): 9.4 min on 4 vCPUs (Intel Xeon).", "Together these used 41 vCPU-minutes."]}}